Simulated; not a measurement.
{"formula": "Ti2ZnN", "space_group": "P6_3/mmc", "property": "barrier to an atom's migration", "of": {"atom": "Zn", "mechanism": "vacancy", "path": "the easiest"}, "method": {"name": "r²SCAN in a supercell, on paths from nudged elastic bands in the learned potential PET-MAD", "program": "The DFT code, with UPET 0.3.1 and ASE 3.30 for the paths", "known_error": "For vacancies in eight pure metals in our tests, plain r²SCAN missed measured barriers by 0.12 eV on average."}, "notes": ["The barrier is the least energy, above the lowest form of one isolated vacancy, at which the hops that were found join into an endless path. The energy to make the vacancy, its binding to other defects, and zero-point motion are left out.", "The supercell has 72 atoms and repeats every 9.0 Å, with the crystal's lattice held. The vacancy is neutral, since the crystal is a metal.", "The potential's own figures and the size corrections come from structures that the learned potential PET-MAD relaxed and DFT didn't. The potential was trained on r²SCAN.", "Only hops between Zn's own sites were tried, though in an alloy a path through another element's may be lower.", "Each energy has its own size correction, for the strain between the defect and its periodic copies, which the potential finds in a cell of 288 atoms.", "The search follows a limited number of forms and hops, and can miss a lower path.", "Fixed settings of the search for hops, unless a run says otherwise: BFGS relaxes the defect's forms to 0.015 eV/Å or for 150 steps, whichever comes first. Each hop is first relaxed halfway along, in up to 5 of the roomiest ways past the atoms in between. Only hops that may bear on a barrier, and a few more, get a band, by one of those ways. Another way gets one only if its middle lies below that band's top, so a lower way can be missed. A band starts with 5 to 9 images between its ends, and has springs of 1 eV/Å² and the improved tangent. FIRE moves it to 0.3 eV/Å or for 25 steps, and then, with its top image climbing and looser limits for the others, to 0.04 eV/Å or for 80 steps. A band that passes a resting place is split there. A top image that hasn't settled is then moved on its own, by BFGS. A hop is given up if its ends relax to other places, if over 0.12 eV/Å is left on its top image, or if an atom jumps over 2.2 Å between images. In a larger cell BFGS relaxes each form and saddle to 0.01 eV/Å or for 110 steps, with a saddle kept from moving along its band. Any band still running 120 minutes into the search is stopped, and so is any relaxation at 180 minutes.", "Fixed settings of DFT's correction of a hop: it takes up to 10 quasi-Newton steps, which start from the potential's force constants and move no atom over 0.2 Å. They end once the next is predicted to change the energy by under 0.02 eV, or 0.06 after the last that is allowed, and that change is added. A saddle whose first forces reach 0.15 eV/Å (rms) is also tested by a step off it, if any step is left."], "structure": {"cell": {"a": 3.005, "c": 13.303}, "sites": [["Ti", "4f", "1/3", "2/3", 0.5845], ["Zn", "2c", "1/3", "2/3", 0.25], ["N", "2a", 0, 0, 0]], "relaxed_in": "r²SCAN", "starting_structure": "a calculated one from the Open Quantum Materials Database"}, "values": {"barrier_eV": 0.4, "path_crosses_the_crystal": "in the ab plane", "hops_calculated_in_DFT": [{"between": "two Zn sites", "length_Å": 3.0, "direction": "along a", "saddle_above_the_lowest_form_eV": 0.4}], "neighbours_of_the_moving_atom": {"at_the_limiting_saddle": "6 Ti at 2.62 to 2.94 Å, 2 N at 3.39 Å, 1 Zn at 2.47 Å and 1 more Zn at 2.92 Å", "nearest_other_atom_there": "Zn at 3.80 Å", "nearest_Ti_there_had_they_not_moved": "2.54 to 2.98 Å", "nearest_Ti_when_it_is_on_its_lattice_site": "6 at 2.80 Å"}, "size_correction_in_the_barrier_eV": 0.01, "by_the_learned_potential_alone": {"barrier_eV": 0.34, "energies_along_the_limiting_hop_without_size_correction_eV": [0.0, 0.11, 0.3, 0.34, 0.29, 0.1, 0.0], "limiting_hop_bows_by_Å": 0.3}}, "ground_state": {"method": "r²SCAN", "program": "dft", "energy_above_hull_meV_per_atom": 39, "magnetic_order": "none"}, "notes_on_the_results": {"notes": ["On the potential's vacancy and saddle, r²SCAN found forces of 0.10 eV/Å (rms). Relaxing them in r²SCAN moved atoms by up to 0.09 Å. That took 2 steps for the vacancy and 1 step for the saddle.", "No barrier is given for all three directions, since Zn's sites don't join up in all three directions by hops of up to 6.3 Å, the longest that the search follows.", "In the supercell the potential has 0.34 eV for the saddle that limits its own easiest path, and on the same structures, with no atom moved, a second potential, PET-OMat, has 0.40 eV.", "The remaining notes are on the crystal's structure and ground state.", "The crystal lies 39 meV per atom above another structure of this formula, one from the Materials Project in space group Cmcm."]}, "run_times": {"this_property": ["The learned potential PET-MAD, relaxations and nudged elastic bands for a vacancy's hops, then single points of the smaller cell in PET-OMat (71 atoms, at least 1 path, minima and saddles relaxed again with 287 atoms): 48 s on 16 vCPUs (Intel Xeon).", "The learned potential PET-MAD, finite-difference Hessian to precondition DFT's steps, 2 runs (71 atoms): 59 to 63 s each on 4 vCPUs (AMD EPYC).", "r²SCAN single point, 5 runs (71 atoms, 100 k-points): 2.1 to 2.5 min each on 16 vCPUs (AMD EPYC), summing to 11 min.", "Together these used 3.4 vCPU-hours."]}}